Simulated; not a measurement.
{"formula": "Y2CSe", "space_group": "R-3m", "property": "electronic permittivity and Born charges", "method": {"name": "HSE06 perturbation theory, with the ions held, on the structure from r²SCAN", "program": "dft", "known_error": "In our tests of HSE06 on 19 crystals without moments, the electronic permittivity was typically 2% from the measured one, and at worst 35% too low."}, "notes": ["The indices and the reflectance, at normal incidence, hold well below the gap and above the vibrations, and the polarisability is by Clausius and Mossotti's relation. A single permittivity is a mean over directions, and the single index and the reflectance follow from the mean electronic permittivity. The principal indices are listed lowest first, and the birefringence is their spread.", "Tensors have x along a and y in the plane of a and b, and a Born tensor is that of the atom at its site's listed position, with a row for each direction of the field.", "The structure's stability wasn't tested in HSE06."], "caution": "Some of these results are doubtful; see the notes after them.", "values": {"electronic_permittivity": 11.4, "refractive_index": 3.37, "principal_refractive_indices": [3.181, 3.459, 3.459], "birefringence": 0.278, "reflectance_below_the_gap": 0.294, "electronic_polarisability_Å3_per_formula_unit": 15.0, "electronic_permittivity_tensor": [[12.0, 0, 0], [0, 12.0, 0], [0, 0, 10.1]], "born_charges_e": [{"site": "Y", "mean": 4.04, "tensor": [[4.27, 0, 0], [0, 4.27, 0], [0, 0, 3.59]]}, {"site": "C", "mean": -5.11, "tensor": [[-5.73, 0, 0], [0, -5.73, 0], [0, 0, -3.87]]}, {"site": "Se", "mean": -2.97, "tensor": [[-2.8, 0, 0], [0, -2.8, 0], [0, 0, -3.31]]}]}, "structure": {"cell": {"a": 3.77, "c": 19.7}, "sites": [["Y", "6c", 0, 0, 0.2658], ["C", "3a", 0, 0, 0], ["Se", "3b", 0, 0, 0.5]], "relaxed_in": "r²SCAN", "starting_structure": "a calculated one from the Alexandria database"}, "ground_state": {"method": "r²SCAN", "program": "dft", "energy_above_hull_meV_per_atom": 0, "magnetic_order": "none"}, "notes_on_the_results": {"notes": ["Where the gap without exact exchange is narrow or closed, as it is here, HSE06's electronic permittivity can be far off.", "The remaining notes are on the crystal's structure and ground state.", "In r²SCAN, a gap as narrow as this crystal's is often half the real one, or less."]}, "run_times": {"this_property": ["HSE06 single point (4 atoms, 108 k-points): 10 s on 16 vCPUs (Intel Xeon).", "HSE06 DFPT permittivity and Born charges with their ground state (4 atoms, 108 k-points, 2,048-point non-uniform k-mesh for the field's response in a reduced basis, 48-point k-mesh for the exact exchange in that response): 8.7 min on 16 vCPUs (AMD EPYC).", "Together these used 2.4 vCPU-hours."]}}